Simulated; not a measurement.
{"formula": "W2Co3P", "space_group": "P6_3/mmc", "property": "magnetic ground state among collinear orders", "method": {"name": "r²SCAN", "program": "dft", "known_error": "On metals of V to Ni other than oxides and halides in our tests, it told rightly whether a magnet has a net moment or is an antiferromagnet in 82 of 96, made strong magnets' net moments 14% too large on average, and gave moments to 13 of 22 that have no magnetic order. Its competing phases and elements may have used any of our builds. Put on one zero, their energies agreed within 0.13 meV per atom in nine of ten, but about one magnetic run in fifty ended in another state."}, "notes": ["The values leave out spin–orbit coupling.", "r²SCAN puts the magnetic metals Cr, Fe and Co too low in energy beside many of their compounds, so one that has been made can seem unstable, most of all where that element is among its competing phases."], "structure": {"cell": {"a": 4.708, "c": 7.249}, "sites": [["W", "4f", "1/3", "2/3", 0.0654], ["Co", "6h", 0.8317, 0.6634, 0.25], ["P", "2a", 0, 0, 0]], "relaxed_in": "r²SCAN", "starting_structure": "a calculated one from the Materials Project"}, "values": {"magnetic_order": "none", "kind_of_order_is_decided_in_this_method": true, "net_moment_μB_per_formula_unit": 0.0}, "ground_state": {"method": "r²SCAN", "program": "dft", "energy_above_hull_meV_per_atom": 68}, "notes_on_the_results": {"notes": ["No lower state came from starting with parallel or opposed spins."]}}